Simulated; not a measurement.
{"formula": "MnAl(HPO4)2(OH)·6H2O", "space_group": "P-1", "property": "magnetic ground state among collinear orders", "method": {"name": "r²SCAN+U+rVV10 (U = 1.7 eV on Mn)", "program": "dft", "known_error": "On oxides and halides with a U in our tests, it told rightly whether a magnet has a net moment or is an antiferromagnet in 158 of 184, missed measured ordered moments by 0.3 μB on average, and gave an order to 10 of 11 that really have none. Its competing phases and elements may have used one too. Put on one zero, their energies agreed within 0.13 meV per atom in nine of ten, but about one magnetic run in fifty ended in another state."}, "notes": ["The moments are spins alone, and a site's is that within a sphere whose radius is about 0.4 of its atom's shortest bond.", "In our tests on oxides of divalent Mn or Ni, the gap in r²SCAN with a U was mostly too narrow, by up to 1.8 eV."], "caution": "Some of these results are doubtful; see the notes after them.", "values": {"magnetic_order": "ferromagnetic", "kind_of_order_is_decided_in_this_method": false, "net_moment_μB_per_formula_unit": 5.0, "magnetisation_T": 0.2, "site_moments_μB": {"Mn": 4.25}}, "structure": {"cell": {"a": 6.838, "b": 9.254, "c": 9.859, "alpha": 100.1, "beta": 107.42, "gamma": 97.49}, "sites": [["Mn", "2i", 0.1936, 0.7881, 0.4518], ["Al", "1a", 0, 0, 0], ["Al", "1d", 0.5, 0, 0], ["H", "2i", 0.01, 0.1581, 0.315], ["H", "2i", 0.0294, 0.4812, 0.3133], ["H", "2i", 0.0446, 0.4046, 0.1122], ["H", "2i", 0.1633, 0.532, 0.9091], ["H", "2i", 0.1835, 0.4944, 0.4728], ["H", "2i", 0.1755, 0.8074, 0.1843], ["H", "2i", 0.1956, 0.8116, 0.951], ["H", "2i", 0.218, 0.0886, 0.5721], ["H", "2i", 0.2193, 0.8199, 0.7285], ["H", "2i", 0.2772, 0.3484, 0.6303], ["H", "2i", 0.3475, 0.0916, 0.4628], ["H", "2i", 0.3768, 0.3927, 0.0337], ["H", "2i", 0.4157, 0.8287, 0.2402], ["H", "2i", 0.4172, 0.351, 0.5283], ["H", "2i", 0.4658, 0.4639, 0.2899], ["P", "2i", 0.2292, 0.2102, 0.8443], ["P", "2i", 0.3844, 0.2161, 0.2433], ["O", "2i", 0.0687, 0.158, 0.9131], ["O", "2i", 0.0916, 0.6099, 0.8758], ["O", "2i", 0.0933, 0.8067, 0.644], ["O", "2i", 0.1132, 0.5516, 0.4048], ["O", "2i", 0.1306, 0.2183, 0.686], ["O", "2i", 0.1655, 0.1214, 0.191], ["O", "2i", 0.2282, 0.9203, 0.9826], ["O", "2i", 0.276, 0.0268, 0.5087], ["O", "2i", 0.2911, 0.7839, 0.2583], ["O", "2i", 0.3276, 0.382, 0.9274], ["O", "2i", 0.361, 0.4154, 0.5923], ["O", "2i", 0.3576, 0.3785, 0.2147], ["O", "2i", 0.402, 0.1205, 0.8613], ["O", "2i", 0.4817, 0.8413, 0.8448], ["O", "2i", 0.4922, 0.233, 0.4069]], "relaxed_in": "r²SCAN+U+rVV10 (U = 1.7 eV on Mn)", "starting_structure": "a calculated one from the Open Quantum Materials Database"}, "ground_state": {"method": "r²SCAN+U+rVV10", "program": "dft", "energy_above_hull_meV_per_atom": 5}, "notes_on_the_results": {"notes": ["The lowest orders that were compared lie within 1 meV per magnetic atom of each other, so in this method the crystal would order only below about 10 K, if at all, unless other pairs of spins couple more strongly.", "The magnetic order is undecided, since the lowest states are too close to rank with confidence. One of them has opposed spins and no net moment, and the values are for another.", "This is the lowest state found from 16 collinear starts. The gap depends on the order: in r²SCAN+U+rVV10 and on the same k-points, another state, with opposed spins and no net moment, has a gap that is 0.10 eV wider."]}}